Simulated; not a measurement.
{"formula": "Ba3NiTa2O9", "space_group": "P-3m1", "property": "relaxed structure and ground state", "method": {"name": "HSEsol", "program": "dft", "in_general": "The crystal is relaxed with density functional theory in a plane-wave PAW code, using HSEsol, a hybrid of PBEsol with a quarter of exact exchange at short range, with spin. DFT starts from a learned potential's guess (PET-MAD or PET-OMat) where that lies near the starting structure, and from the starting structure too where the guess goes far. A few collinear magnetic orders are tried wherever a moment survives, and the relaxation keeps the starting symmetry unless such an order lowers it. All this is at 0 K, for perfectly ordered crystals, without zero-point energy, spin–orbit coupling, a Hubbard U or long-range dispersion forces. Here r²SCAN relaxes each crystal first and searches its magnetic orders. HSEsol then relaxes it again on a coarser k-mesh, and its energy is corrected to the usual mesh by the change that r²SCAN shows between the two. In HSE06, where we tested it, that leaves an error of about 2 meV per atom in an insulator, and up to 20 in a metal. Where both functionals give a crystal no moments and a gap of over 0.15 eV, and r²SCAN shows that the coarser mesh displaces its structure, that is corrected in the same way.", "caveats": ["Elemental Ni's magnetic order and energy are in doubt, since its d orbitals have several states. In our tests in HSE06, a ferromagnet of lower symmetry lay 0.05 eV per atom below the cubic one that was compared.", "HSEsol keeps HSE06's screening length, which HSE06's authors chose partly by its agreement with 13 solids' measured band gaps, and this crystal may have been among them."]}, "notes": ["Elemental Ni's magnetic order and energy are in doubt, since its d orbitals have several states. In our tests in HSE06, a ferromagnet of lower symmetry lay 0.05 eV per atom below the cubic one that was compared."], "structure": {"cell": {"a": 5.7, "c": 7.015}, "sites": [["Ba", "1a", 0, 0, 0], ["Ba", "2d", "1/3", "2/3", 0.3391], ["Ni", "1b", 0, 0, 0.5], ["Ta", "2d", "1/3", "2/3", 0.8229], ["O", "3e", 0.5, 0, 0], ["O", "6i", 0.1709, 0.8291, 0.6744]], "relaxed_in": "HSEsol", "starting_structure": "a measured one from the Crystallography Open Database", "before_relaxation": {"space_group": "P-3m1", "cell": {"a": 5.755, "c": 7.075}, "sites": [["Ba", "1a", 0, 0, 0], ["Ba", "2d", "1/3", "2/3", 0.3365], ["Ni", "1b", 0, 0, 0.5], ["Ta", "2d", "1/3", "2/3", 0.8226], ["O", "3e", 0.5, 0, 0], ["O", "6i", 0.1695, 0.8305, 0.6743]]}}, "values": {"volume_Å3_per_atom": 13.16, "density_g_per_cm3": 8.21, "formation_energy_eV_per_atom": -3.016, "band_gap_eV": 4.83, "least_direct_gap_eV": 5.03, "magnetic_order": "antiferromagnetic", "net_spin_moment_μB_per_formula_unit": 0.0, "largest_atomic_spin_moment_μB": 1.73}, "measured": ["Measured at an unlisted temperature: a = 5.755 Å and c = 7.075 Å (Lufaso, Chemistry of Materials, 2004; COD 4000402). The relaxed volume is 2.7% smaller. In the measured cell, the relaxed fractional coordinates put every atom within 0.02 Å of its measured place."], "notes_on_the_results": {"notes": ["Relaxed Ba₃NiTa₂O₉: space group P-3m1, 15 atoms in the primitive cell, 13.16 Å³ per atom, 8.21 g/cm³", "Neighbours: Ba1 has 12 O (6 at 2.84 and 6 at 2.85 Å) [BaO₁₂ cuboctahedron]. Ba2 has 12 O (9 at 2.85 and 3 at 2.89 Å) [BaO₁₂ cuboctahedron]. Ni has 6 O at 2.08 Å [NiO₆ octahedron]. Ta has 6 O (3 at 1.91 and 3 at 2.06 Å) [TaO₆ octahedron]. O1 has 2 Ta at 2.06 Å (180° apart) and 4 Ba (2 at 2.85 and 2 at 2.89 Å). O2 has 1 Ta at 1.91 Å, 1 Ni at 2.08 Å (Ta–O–Ni 177°) and 4 Ba (1 at 2.84 and 3 at 2.85 Å). The shortest Ba–Ta distance is 3.39 Å, Ba–Ni 3.48 Å, Ba–Ba 3.99 Å and Ni–Ta 4.00 Å.", "Formation energy: −3.016 eV per atom, from bcc Ba (space group Im-3m), ferromagnetic fcc Ni (space group Fm-3m), bcc Ta (space group Im-3m) and O₂ molecules.", "Magnetism: antiferromagnetic, with no net moment. Spins are opposed in 2/3 of the Ni–Ni pairs at 5.70 Å and in none at 7.02 Å. The spins form alternating (100) layers, 4.9 Å apart. The moments within atomic spheres, whose radii are about 0.4 of each atom's shortest bond and so grow with it, are Ni ±1.73, O2 ±0.04 μB. r²SCAN searched the magnetic orders from five collinear starts, and its best with opposed spins was then relaxed in HSEsol, as were parallel spins. In HSEsol it lies 1.3 meV per Ni below them. In r²SCAN itself, the best order with opposed spins lies 1.4 meV per Ni below parallel spins.", "r²SCAN had relaxed the crystal to 13.56 Å³ per atom.", "Band gap (HSEsol): 4.83 eV, indirect. The least direct gap is 5.03 eV. That is in the zone of the magnetic cell, which is twice as large as the crystal's primitive cell and folds its bands. On this structure r²SCAN's gap is 3.21 eV, and direct."]}, "run_times": {"this_calculation": ["r²SCAN single point, 8 runs: from 10 s (15 atoms, 36 k-points, spin-polarised) to 35 s (30 atoms, 18 k-points, spin-polarised, light settings) on 4 vCPUs (Intel Xeon), summing to 2.9 min.", "r²SCAN single point, 6 runs (spin-polarised): from 6 s (15 atoms, 243 k-points) to 29 s (30 atoms, 144 k-points) on 16 vCPUs (AMD EPYC), summing to 76 s.", "r²SCAN relaxation (15 atoms, 4×4×4 k-mesh, spin-polarised, 6 steps): 9 s on 16 vCPUs (AMD EPYC).", "HSEsol single point, 4 runs (spin-polarised): from 38 s (15 atoms, 36 k-points) to 6.2 min (30 atoms, 18 k-points) on 16 vCPUs, summing to 12 min.", "PBEsol+U single point, 2 runs (spin-polarised): 5 s (15 atoms, 18 k-points) and 9 s (30 atoms, 8 k-points) on 4 vCPUs (AMD EPYC).", "HSEsol relaxation, 2 runs (spin-polarised): 7.9 min (15 atoms, 36 k-points, 8 steps) and 21 min (30 atoms, 18 k-points, 7 steps) on 16 vCPUs.", "r²SCAN single point with band energies, 2 runs (30 atoms, 96 k-points, spin-polarised): 24 s (bands at 32 k-points) and 35 s (bands at 68 k-points) on 16 vCPUs (AMD EPYC).", "HSEsol single point with band energies (30 atoms, 18 k-points, bands at 7 k-points, spin-polarised): 5.6 min on 16 vCPUs (AMD EPYC).", "Together these used 13 vCPU-hours."]}}